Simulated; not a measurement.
{"formula": "Sr3SbAs", "space_group": "P2_1/c", "property": "large polarons", "method": {"name": "r²SCAN+rVV10, by Fröhlich's model and Feynman's solution of it, from the band masses, the Born charges and the vibrations at Γ, with the response to a field in r²SCAN", "program": "dft", "known_error": "In our tests on six simple semiconductors and halides, the electrons' coupling lay within 20% of the value that follows from measurements in five (listed by Devreese, arXiv:cond-mat/0004497) and was half of it in CuCl (whose measured phonon we took from memory), and holes, edges of d or f bands and compounds of Pb, Bi or Po weren't tested."}, "notes": ["Spin–orbit coupling is left out. Where an edge is made of the levels of Sb or As, other than s levels, it can change that carrier's mass severalfold, and the other values change with the mass.", "Masses are in electron masses, at the polar phonons' energy from each band edge, and α is the Fröhlich coupling. The model leaves out short-range forces, which can trap a carrier whatever its α.", "The remaining notes are on the crystal's structure and ground state.", "Without spin–orbit coupling, a narrow gap in r²SCAN+rVV10 of a compound of Sb, Te, Hg or Tl can be too wide as well as too narrow."], "caution": "Some of these results are doubtful; see the notes after them.", "structure": {"cell": {"a": 9.286, "b": 8.591, "c": 8.911, "beta": 98.97}, "sites": [["Sr", "4e", 0.0545, 0.0062, 0.2206], ["Sr", "4e", 0.2677, 0.1136, 0.585], ["Sr", "4e", 0.3714, 0.7042, 0.483], ["Sb", "4e", 0.413, 0.0659, 0.2639], ["As", "4e", 0.0581, 0.7177, 0.0123]], "relaxed_in": "r²SCAN+rVV10", "starting_structure": "a calculated one from the Alexandria database"}, "values": {"electron_frohlich_coupling": 0.744, "electron_polaron_binding_meV": 15, "electron_polaron_mass_m_e": 0.26, "hole_frohlich_coupling": 2.21, "hole_polaron_binding_meV": 44, "hole_polaron_mass_m_e": null, "mean_longitudinal_polar_phonon_meV": 19}, "ground_state": {"method": "r²SCAN+rVV10", "program": "dft", "energy_above_hull_meV_per_atom": 34, "magnetic_order": "none"}, "notes_on_the_results": {"notes": ["ε∞ is 8.11 and ε₀ is 15.5, and 1/ε∞ − 1/ε₀, as a mean over directions, is 0.0589. The longitudinal polar modes that screen most lie between 15 and 23 meV.", "Electrons, at Γ: the conductivity mass is 0.23, and α uses ⟨√m⟩² = 0.22. Summed over the polar modes, α is 0.74, and with a mean phonon of 19 meV the length √(ħ/2mω) is 29.6 Å. The polaron is bound by 14.6 meV, and its mass is 0.26.", "Holes, at Γ: the conductivity mass is 1.2, and α uses ⟨√m⟩² = 1.9. Summed over the polar modes, α is 2.21, and with a mean phonon of 19 meV the length √(ħ/2mω) is 10.1 Å. The polaron is bound by 44.0 meV, and its mass is 2.8. With the band's anisotropy, the coupling adds to the polaron's mass, to first order, as α = 3.90 would in a round band. By direction and band, the masses run from about 0.27 to 8.1 or more, so one mass stands for them only roughly. The band is no ellipsoid, and by a rough estimate its warping could change the polaron's mass by over a fifth. So the polaron's mass counts as no value.", "Each band within 0.12 eV of an edge is calculated out to 0.4 Å⁻¹ from it, and interpolated smoothly between the calculated directions. The conductivity mass is from the carriers' mean squared speed in those bands, by Boltzmann's weights. Their kT is set to two fifths of the phonons' energy, so that a parabolic band's current would be carried at that energy.", "For the coupling and the range of masses, a band is taken as a parabola in each direction, which understates α and the polaron's mass where it flattens further out. Where it doesn't reach the phonons' energy, the parabola is fitted where it comes nearest to that, and is rough. In the coupling, a split-off band counts by its Boltzmann factor at 300 K, or is left out if it's over 0.04 eV away and flat in some direction. A polaron's mass is the conductivity mass times the factor that Feynman's whole solution gives for the ellipsoid that best fits its band.", "With so narrow a calculated gap, ε∞ and a light band's mass can be far off, and the polarons' values with them.", "The remaining notes are on the crystal's structure and ground state.", "Another structure of this formula, one built by analogy with a form of Ca₃SbAs, in space group Pmmn, lies 28 meV per atom below the crystal."]}, "run_times": {"this_property": ["r²SCAN+rVV10 finite-difference Γ-point phonons with their ground state (20 atoms, 36 k-points): 8.0 min on 16 vCPUs (Intel Xeon).", "r²SCAN DFPT permittivity and Born charges with their ground state (20 atoms, 36 k-points, further k-points of its own for the field's response): 7.0 min on 16 vCPUs (Intel Xeon).", "r²SCAN+rVV10 single point with band energies, 2 runs (20 atoms, 36 k-points): 22 s (bands at 15 k-points) and 38 s (bands at 105 k-points) on 16 vCPUs (Intel Xeon).", "r²SCAN+rVV10 single point with band energies (20 atoms, 36 k-points, bands at 169 k-points): 1.7 min on 16 vCPUs (Intel Xeon).", "Together these used 4.7 vCPU-hours."]}}